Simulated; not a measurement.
{"formula": "AlCrO3", "space_group": "R-3", "property": "infrared spectrum", "method": {"name": "r²SCAN+U (U = 1 eV on Cr), from the harmonic vibrations at Γ and the Born charges, with those charges from Berry phases, and with the electronic permittivity in HSE06", "program": "dft", "known_error": "In our tests of r²SCAN on 200 measured infrared and Raman lines of 41 crystals, half of the frequencies were within 1.6% and nine in ten within 7%, soft ones worst, but no intensity was compared with a measurement; none of those tests was on a magnet."}, "notes": ["In our tests HSE06's electronic permittivity was 5% below the measured one in MnO, and 7 to 25% below PBEsol+U's in four oxides.", "By symmetry, the optical modes are 5Ag + 5Eg, seen in Raman spectra alone; and 4Au + 4Eu, seen in infrared spectra alone.", "Only a few kinds of bond are examined in naming a mode's motion, so it may also stretch others.", "The lines are at their harmonic, transverse frequencies. Stability away from Γ wasn't calculated. Intensities are areas, averaged over directions and for a mole of the formula as it's written. A relative one has the largest as 100, and is null where symmetry forbids the line. Brackets give the direction of the field that is absorbed. Only the main shares of the kinetic energy are given.", "The remaining notes are on the crystal's structure and ground state.", "In our tests on oxides, the gap in r²SCAN with a U missed measured ones by 0.5 eV on average, and was about as often too wide as too narrow.", "r²SCAN+U can choose the wrong magnetic order, or give one to a crystal that really has none."], "values": {"infrared_active_lines": 8, "strongest_line_cm-1": 545, "its_intensity_km_per_mol": 1759, "total_intensity_km_per_mol": 4211, "highest_polar_longitudinal_frequency_cm-1": 824, "lines": [{"frequency_cm-1": 278, "symmetry": "Ag", "relative_intensity": null, "raman_active": true, "kinetic_energy": "Cr 76%, Al 20%"}, {"frequency_cm-1": 326, "symmetry": "Eg", "relative_intensity": null, "raman_active": true, "kinetic_energy": "Cr 71%, O 25%"}, {"frequency_cm-1": 353, "symmetry": "Eu (⊥ c)", "relative_intensity": 1, "raman_active": false, "kinetic_energy": "Al 54%, Cr 41%"}, {"frequency_cm-1": 357, "symmetry": "Eg", "relative_intensity": null, "raman_active": true, "kinetic_energy": "O 73%, Cr 15%"}, {"frequency_cm-1": 378, "symmetry": "Ag", "relative_intensity": null, "raman_active": true, "kinetic_energy": "Al 76%, Cr 19%"}, {"frequency_cm-1": 405, "symmetry": "Au (∥ c)", "relative_intensity": 33, "raman_active": false, "kinetic_energy": "O 76%"}, {"frequency_cm-1": 427, "symmetry": "Eu (⊥ c)", "relative_intensity": 25, "raman_active": false, "kinetic_energy": "O 89%", "motion": "stretches Al–O"}, {"frequency_cm-1": 461, "symmetry": "Eg", "relative_intensity": null, "raman_active": true, "kinetic_energy": "Al 47%, O 45%"}, {"frequency_cm-1": 481, "symmetry": "Ag", "relative_intensity": null, "raman_active": true, "kinetic_energy": "O 97%"}, {"frequency_cm-1": 515, "symmetry": "Au (∥ c)", "relative_intensity": 30, "raman_active": false, "kinetic_energy": "Al 63%, O 23%", "motion": "stretches Al–O"}, {"frequency_cm-1": 535, "symmetry": "Eg", "relative_intensity": null, "raman_active": true, "kinetic_energy": "O 60%, Al 36%"}, {"frequency_cm-1": 545, "symmetry": "Eu (⊥ c)", "relative_intensity": 100, "raman_active": false, "kinetic_energy": "O 78%", "motion": "stretches Cr–O"}, {"frequency_cm-1": 551, "symmetry": "Au (∥ c)", "relative_intensity": 19, "raman_active": false, "kinetic_energy": "O 65%, Cr 30%", "motion": "stretches Cr–O"}, {"frequency_cm-1": 591, "symmetry": "Ag", "relative_intensity": null, "raman_active": true, "kinetic_energy": "O 97%", "motion": "stretches Al–O and Cr–O"}, {"frequency_cm-1": 635, "symmetry": "Eu (⊥ c)", "relative_intensity": 28, "raman_active": false, "kinetic_energy": "O 90%", "motion": "stretches Al–O and Cr–O"}, {"frequency_cm-1": 666, "symmetry": "Au (∥ c)", "relative_intensity": 4, "raman_active": false, "kinetic_energy": "O 99%", "motion": "stretches Cr–O and Al–O"}, {"frequency_cm-1": 688, "symmetry": "Eg", "relative_intensity": null, "raman_active": true, "kinetic_energy": "O 96%", "motion": "stretches Cr–O and Al–O"}, {"frequency_cm-1": 738, "symmetry": "Ag", "relative_intensity": null, "raman_active": true, "kinetic_energy": "O 99%", "motion": "stretches Cr–O and Al–O"}]}, "structure": {"cell": {"a": 4.856, "c": 13.397}, "sites": [["Cr", "6c", 0, 0, 0.1521], ["Al", "6c", 0, 0, 0.351], ["O", "18f", 0.0102, 0.3104, 0.2533]], "relaxed_in": "r²SCAN+U (U = 1 eV on Cr)", "starting_structure": "a guess, made by putting other elements into a known structure and scaling its cell"}, "ground_state": {"method": "r²SCAN+U", "program": "dft", "energy_above_hull_meV_per_atom": 12, "magnetic_order": "antiferromagnetic"}, "notes_on_the_results": {"notes": ["The Born charges, as means over directions and each element's atoms, are 2.95 for Cr, 3.30 for Al and −2.08 for O. A line's dipole needn't follow from the mean Born charges, since their principal values run from −2.61 to −1.38 for O."]}, "run_times": {"this_property": ["r²SCAN+U finite-difference Γ-point phonons with their ground state (20 atoms, 50 k-points, spin-polarised): 60 s on 16 vCPUs (AMD EPYC).", "r²SCAN+U single point with Berry-phase polarisation, 11 runs (20 atoms, 5×5×5 k-mesh, spin-polarised): 10 to 24 s each on 16 vCPUs (AMD EPYC), summing to 3.7 min.", "HSE06 single point (20 atoms, 16 k-points, spin-polarised): 12 s on 16 vCPUs (AMD EPYC).", "HSE06 DFPT permittivity and Born charges with their ground state (20 atoms, 16 k-points, further k-points of its own for the field's response, spin-polarised): 94 s on 16 vCPUs (AMD EPYC).", "Together these used 1.7 vCPU-hours."]}}